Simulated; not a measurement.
{"formula": "EuPO4", "space_group": "P2_1/c", "property": "relaxed structure and ground state", "method": {"name": "r²SCAN+D3", "program": "dft", "in_general": "The crystal is relaxed with density functional theory in a plane-wave PAW code, using r²SCAN+D3, with spin. That is r²SCAN, a meta-GGA functional, with the D3(BJ) correction for dispersion forces. DFT starts from a learned potential's guess (PET-MAD or PET-OMat) where that lies near the starting structure, and from the starting structure too where the guess goes far. A few collinear magnetic orders are tried wherever a moment survives, and the relaxation keeps the starting symmetry unless such an order lowers it. All this is at 0 K, for perfectly ordered crystals, without zero-point energy, spin–orbit coupling or a Hubbard U. D3 adds an attraction between pairs of atoms, whose strength goes by their elements and their numbers of neighbours. It is used with Becke–Johnson damping and without its three-body term. D4 has one, but its pair terms differ too, since they depend on charges and have other fitted numbers. In the binding between layers, chains or molecules, that difference outweighed the triples in about half of 38 crystals that we compared. For some elements the pairs' strength can change abruptly with the number of neighbours, which put steps of up to 75 meV per atom in the energies of their measured crystals as we scaled the cells. Such steps turned up with Cr, Mn, Fe, Co, Ni, Ge, Mo, Tc, Ru, Pd, In, Sn, W, Re, Tl and Pb, though seldom with some of them.", "caveats": ["r²SCAN puts Eu's filled 4f levels too high, which narrows the gap of a compound of divalent Eu or closes it, and its volume can be 5% too small. It also binds trivalent Eu too weakly, by about 0.6 eV for each Eu atom beyond its usual error, in our test against measurement."]}, "notes": ["r²SCAN puts Eu's filled 4f levels too high, which narrows the gap of a compound of divalent Eu or closes it, and its volume can be 5% too small. It also binds trivalent Eu too weakly, by about 0.6 eV for each Eu atom beyond its usual error, in our test against measurement."], "caution": "Some of these results are doubtful; see the notes after them.", "structure": {"cell": {"a": 6.345, "b": 6.883, "c": 8.032, "beta": 126.5}, "sites": [["Eu", "4e", 0.1817, 0.1587, 0.2778], ["P", "4e", 0.311, 0.6633, 0.1972], ["O", "4e", 0.1197, 0.663, 0.617], ["O", "4e", 0.19, 0.5054, 0.2513], ["O", "4e", 0.3386, 0.6043, 0.0266], ["O", "4e", 0.4067, 0.2131, 0.1211]], "relaxed_in": "r²SCAN+D3", "starting_structure": "a measured one from the Crystallography Open Database", "before_relaxation": {"space_group": "P2_1/c", "cell": {"a": 6.349, "b": 6.862, "c": 8.017, "beta": 126.26}, "sites": [["Eu", "4e", 0.1839, 0.156, 0.2815], ["P", "4e", 0.3101, 0.6615, 0.1971], ["O", "4e", 0.1184, 0.665, 0.6167], ["O", "4e", 0.1896, 0.5012, 0.2487], ["O", "4e", 0.3373, 0.6022, 0.0257], ["O", "4e", 0.4085, 0.2135, 0.1204]]}}, "values": {"volume_Å3_per_atom": 11.75, "density_g_per_cm3": 5.82, "formation_energy_eV_per_atom": -3.02, "band_gap_eV": 0.39, "least_direct_gap_eV": 0.41, "magnetic_order": "ferromagnetic", "net_spin_moment_μB_per_formula_unit": 6.0, "largest_atomic_spin_moment_μB": 6.0}, "measured": ["Measured at an unlisted temperature: a = 6.349 Å, b = 6.862 Å, c = 8.017 Å and β = 126.26° (Ni et al., American Mineralogist 80, 21, 1995; COD 9001652). The relaxed volume is 0.1% larger. In the measured cell, the relaxed fractional coordinates put every atom within 0.04 Å of its measured place."], "notes_on_the_results": {"notes": ["Relaxed EuPO₄: space group P2_1/c, 24 atoms in the primitive cell, 11.75 Å³ per atom, 5.82 g/cm³", "Neighbours: Eu has 9 O at 2.40 to 2.79 Å [1 more O at 3.15 Å]. P has 4 O (1 at 1.53, 2 at 1.54 and 1 at 1.55 Å). O1 has 1 P at 1.55 Å and 3 Eu (1 at 2.47, 1 at 2.55 and 1 at 2.79 Å). O2 has 1 P at 1.54 Å and 2 Eu at 2.40 and 2.46 Å. O3 has 1 P at 1.54 Å and 2 Eu at 2.43 and 2.49 Å. O4 has 1 P at 1.53 Å and 2 Eu at 2.40 and 2.43 Å. The shortest Eu–P distance is 3.10 Å.", "Formation energy: −3.020 eV per atom, from distorted bcc Eu (space group Cmme, antiferromagnetic in r²SCAN+D3), black P (space group Cmce; measured enthalpies start from red P or else from white P, which lies higher) and O₂ molecules.", "A moment of about 6 μB marks Eu as trivalent, or nearly so. The real trivalent ion has no moment in its ground state, since its orbital moment, which is left out here, cancels its spin. r²SCAN+D3 also puts its one empty majority-spin 4f level at or just above the Fermi level, which closes any real gap or makes it far too narrow.", "Magnetism: ferromagnetic, with a net moment of 6.00 μB per formula unit (μ₀M = 0.992 T). The moments within atomic spheres, whose radii are about 0.4 of each atom's shortest bond and so grow with it, are Eu 6.00, O3 −0.03, O4 −0.04 μB.", "This is the lowest state found from 13 collinear starts. On the structure relaxed from parallel spins, rougher runs with fewer k-points give the states these energies in meV per Eu, by the share of Eu–Eu pairs that are opposed: parallel, 0; all at 4.02 Å, 1/3 at 4.21 Å and all at 5.26 Å, +2.1; half at 4.02 Å, 2/3 at 4.21 Å and half at 5.26 Å, +2.7; half at 4.02 Å, half at 4.21 Å and half at 5.26 Å, +3.0. With the full k-points, and relaxed only where that promised a gain, the best other state lies 2.1 meV per Eu higher. The list leaves out further states, from +3.1 up.", "Band gap (r²SCAN+D3): 0.39 eV, indirect, from a point near k = (0.33, 0, 0.24) to the zone-boundary point k = (0.5, 0.5, 0). Both edges belong to the majority spin. The least direct gap within one spin is 0.41 eV, at the zone-boundary point k = (0.5, 0, 0). Here k is in the reciprocal axes of the conventional cell."], "on_the_method": {"caveats": ["A moment of about 6 μB marks Eu as trivalent, or nearly so. The real trivalent ion has no moment in its ground state, since its orbital moment, which is left out here, cancels its spin. r²SCAN+D3 also puts its one empty majority-spin 4f level at or just above the Fermi level, which closes any real gap or makes it far too narrow."]}}, "run_times": {"this_calculation": ["The learned potential PET-OMat, first guess at the structure, which DFT may not use (24 atoms): 8 s on 4 vCPUs (AMD EPYC).", "r²SCAN+D3 single point (24 atoms, 36 k-points, spin-polarised): 16 s on 4 vCPUs (AMD EPYC).", "r²SCAN+D3 single point, 19 runs (spin-polarised): from 6 s (24 atoms, 40 k-points, light settings) to 56 s (24 atoms, 144 k-points) on 16 vCPUs, summing to 5.8 min.", "r²SCAN+D3 relaxation (24 atoms, 72 k-points, spin-polarised, 7 steps): 35 s on 16 vCPUs (Intel Xeon).", "r²SCAN+D3 single point with band energies, 2 runs (24 atoms, 144 k-points, spin-polarised): 34 s (bands at 163 k-points) and 38 s (bands at 41 k-points) on 16 vCPUs.", "s-dftd3, D3 dispersion energies at several volumes (24 atoms): 1 s on 4 vCPUs (AMD EPYC).", "Together these used 2.0 vCPU-hours."]}}